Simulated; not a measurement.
{"formula": "Cu2Fe2Ge4O13", "space_group": "P2_1/m", "property": "orbital make-up of the electronic states", "method": {"name": "r²SCAN+U (U = 3 eV on Cu and 2.5 eV on Fe), with Löwdin's projections of the states", "program": "our DFT code", "known_error": "In our tests on eleven compounds of Cr to Ni, VASP's U, which acts on other orbitals than our DFT code's, gave the d states 1 to 9 points more of the valence edge, in one made the lowest empty state another band's, and moved the d states' centre up by up to 0.4 eV and the anion's p down by up to 0.6 in the five where those were compared, while another choice of orbitals often changes a share by 10 to 60% of itself."}, "notes": ["Our DFT code projects the states on free atoms' orbitals, made orthogonal by Löwdin's method, and our own script averages over energy, so counts and shares are approximate.", "A shell's centre is the mean energy of the middle 80% of its filled states, over all its element's atoms, and its marks are the means around their 10% and 90% points. Its count includes its share of the bonds, so a formally empty shell has one too.", "What a shell has below the lowest energy that is counted, as in the 2s bands of N, O and F, is left out, so its count can be short.", "Energies are from the valence-band top, and states are counted down to −12 eV, or −17 for Ge 4s. A shell may have gaps between its marks, so its centre is a mean and needn't be a level. Weight in a distant band can pull a mark far out, and the centre too.", "The U lowers the filled states of the shell that it acts on and raises the empty ones, so these figures depend on its size.", "The shares of the highest filled and the lowest empty state are means over any states that are degenerate with them. Those within 0.3 eV can differ, since a flatter band nearby can outweigh that state.", "The rest of the states lies in shells that aren't named, such as most elements' outer s, or in no orbital, as between the atoms. Most metals' empty p shells aren't projected on, so their neighbours' counts and shares take in part of that weight.", "The remaining notes are on the crystal's structure and ground state.", "In our tests on ten oxides and oxychlorides of divalent Cu, the gap in r²SCAN with a U missed measured ones by 0.4 eV on average, and was from 1.0 too narrow to 0.4 too wide.", "r²SCAN+U can choose the wrong magnetic order, or give one to a crystal that really has none.", "Where Cu is beyond divalent, the gap and the moments can be false: r²SCAN with a U gave both to LaCuO₃, whose films are paramagnetic metals (Wang et al., arXiv:2504.07369, 2025)."], "caution": "The crystal's structure or ground state is in some doubt; see the notes after the results.", "structure": {"cell": {"a": 4.879, "b": 8.535, "c": 12.128, "beta": 96.1}, "sites": [["Cu", "4f", 0.0435, 0.0034, 0.1255], ["Fe", "4f", 0.0477, 0.5615, 0.3759], ["Ge", "2e", 0.3938, 0.25, 0.4882], ["Ge", "2e", 0.507, 0.25, 0.7608], ["Ge", "2e", 0.5952, 0.25, 0.0053], ["Ge", "2e", 0.6636, 0.25, 0.2523], ["O", "2e", 0.2064, 0.25, 0.6683], ["O", "2e", 0.3544, 0.25, 0.8876], ["O", "2e", 0.4282, 0.25, 0.3468], ["O", "2e", 0.4345, 0.25, 0.1278], ["O", "2e", 0.7196, 0.25, 0.5648], ["O", "4f", 0.1332, 0.5798, 0.743], ["O", "4f", 0.203, 0.5819, 0.997], ["O", "4f", 0.2083, 0.0746, 0.4967], ["O", "4f", 0.2848, 0.5836, 0.2472]], "relaxed_in": "r²SCAN+U (U = 3 eV on Cu and 2.5 eV on Fe)", "starting_structure": "a measured one from the Crystallography Open Database"}, "values": {"filled_shells": {"Cu 3d": {"electrons_per_atom": 9.2, "centre_eV": -2.94, "lower_mark_eV": -5.1, "upper_mark_eV": -1.0}, "Fe 3d": {"electrons_per_atom": 5.6, "centre_eV": -5.77, "lower_mark_eV": -7.1, "upper_mark_eV": -1.9}, "Ge 4s": {"electrons_per_atom": 0.5, "centre_eV": -7.56, "lower_mark_eV": -8.8, "upper_mark_eV": -4.6}, "Ge 4p": {"electrons_per_atom": 1.0, "centre_eV": -4.44, "lower_mark_eV": -6.5, "upper_mark_eV": -2.2}, "O 2p": {"electrons_per_atom": 5.1, "centre_eV": -2.8, "lower_mark_eV": -6.2, "upper_mark_eV": -0.7}}, "shares_within_0.3_eV_of_the_valence_band_top_percent": {"O 2p": 74, "Cu 3d": 20, "Fe 3d": 1, "Ge 4p": 1, "the rest": 4}, "shares_within_0.3_eV_of_the_conduction_band_bottom_percent": {"Fe 3d": 68, "Cu 3d": 16, "O 2p": 12, "Ge 4p": 1, "Ge 4s": 1, "the rest": 3}, "shares_of_the_highest_filled_state_percent": {"O 2p": 75, "Cu 3d": 20, "Fe 3d": 1, "the rest": 4}, "shares_of_the_lowest_empty_state_percent": {"Fe 3d": 80, "Cu 3d": 9, "O 2p": 8, "Ge 4p": 1, "the rest": 2}}, "ground_state": {"method": "r²SCAN+U", "program": "our DFT code", "energy_above_hull_meV_per_atom": 27, "magnetic_order": "antiferromagnetic"}, "notes_on_the_results": {"notes": ["The remaining notes are on the crystal's structure and ground state.", "The electrons with a U may settle in several states, and this is the lowest that a search found in this cell."]}, "run_times": {"this_property": ["Our DFT code, r²SCAN+U single point with density of states (84 atoms, 3×3×3 k-mesh, 210-point k-mesh for the density of states, spin-polarised): 24 min on 16 vCPUs (AMD EPYC)."]}}